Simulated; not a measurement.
{"formula": "Li2YInBr6", "space_group": "R3", "property": "electric field gradients and quadrupole couplings", "method": {"name": "r²SCAN+rVV10", "program": "dft", "known_error": "In our tests on 74 crystals, 83 quadrupole couplings of various elements lay typically 10% from the measured ones, and within 25% four times in five, though small ones can be far off."}, "notes": ["The gradients are for atoms at rest. Vzz is the tensor's principal value of largest size. A coupling is the size of eQVzz/h, for the isotope's tabulated quadrupole moment Q (Stone, IAEA, INDC(NDS)-0833, 2021). A site's number counts its element's sites in the structure's order.", "Spin–orbit coupling is left out, which can move the gradients at and beside In. In our tests it moved some heavy elements' by next to nothing, and Bi's in Bi₂Se₃ by over half.", "The remaining notes are on the crystal's structure and ground state.", "The gap of a halide in r²SCAN+rVV10 is typically 25 to 35% too narrow, by our tests."], "caution": "Some of these results are doubtful; see the notes after them.", "values": {"sites": {"Li1": {"Vzz_1e21_V_per_m2": 0.0}, "Li2": {"Vzz_1e21_V_per_m2": 0.0}, "Y": {"Vzz_1e21_V_per_m2": 0.62, "asymmetry": 0.0}, "In": {"Vzz_1e21_V_per_m2": 3.32, "asymmetry": 0.0, "isotope": "115In", "quadrupole_coupling_size_MHz": 62.1, "highest_NQR_line_MHz": 10.3}, "Br1": {"Vzz_1e21_V_per_m2": 8.57, "asymmetry": 0.9, "Vzz_axis": "towards a neighbouring Y", "isotope": "79Br", "quadrupole_coupling_size_MHz": 64.0, "highest_NQR_line_MHz": 36.0}, "Br2": {"Vzz_1e21_V_per_m2": -5.46, "asymmetry": 0.97, "Vzz_axis": "at 80° to its shortest bond (to Li)", "isotope": "79Br", "quadrupole_coupling_size_MHz": 40.8, "highest_NQR_line_MHz": 23.4}}}, "structure": {"cell": {"a": 7.158, "c": 19.359}, "sites": [["Li", "3a", 0, 0, 0], ["Li", "3a", 0, 0, 0.4879], ["Y", "3a", 0, 0, 0.6813], ["In", "3a", 0, 0, 0.2078], ["Br", "9b", 0.0135, 0.3348, 0.0826], ["Br", "9b", 0.0045, 0.582, 0.253]], "relaxed_in": "r²SCAN+rVV10", "starting_structure": "a calculated one from the Alexandria database"}, "ground_state": {"method": "r²SCAN+rVV10", "program": "dft", "energy_above_hull_meV_per_atom": 42, "magnetic_order": "none"}, "notes_on_the_results": {"notes": ["By Löwdin's projections, Br1's p orbital along the axis of Vzz holds 1.78 electrons, and the two across it 1.87 each on average; Br2's p orbital along the axis of Vzz holds 1.85 electrons, and the two across it 1.82 each on average. These counts move charge from anions to cations, so they compare only between sites with like neighbours, and to about 0.03 electron. In our tests an imbalance of under 0.2 electron followed the gradient poorly.", "At Li1 and Li2, Vzz is under 0.005 in size, and is counted as zero.", "Where the asymmetry is near 1, Vzz's sign and axis say little."]}, "run_times": {"this_property": ["r²SCAN+rVV10 single point with electric field gradients (10 atoms, 162 k-points): 46 s on 4 vCPUs (Intel Xeon).", "r²SCAN+rVV10 single point (10 atoms, 162 k-points): 62 s on 4 vCPUs (Intel Xeon).", "Together these used 7.2 vCPU-minutes."]}}